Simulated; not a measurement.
{"formula": "Na3Mn2USe6", "space_group": "C2/m", "property": "band gap", "method": {"name": "HSE06, without phonons or spin–orbit coupling", "program": "dft", "known_error": "We have no test on such magnets, and in our tests on four magnetic dioxides of actinides HSE06 missed the measured gap by 0.3 eV on average."}, "notes": ["The least direct gap is taken within one spin.", "HSE06's band edges were sought on its k-mesh, at points where the ground state's bands lie at or near their edges, and where its own levels pointed to a narrower gap. So a place that symmetry doesn't fix is usually taken from those bands, and is only rough.", "HSE06 can hold up moments and open a false gap in a compound that is really a metal, as many with one d electron or a mixed valence are.", "Spin–orbit coupling, which is left out, splits a partly filled f shell, and may change this gap markedly.", "Coordinates of k are in the reciprocal axes of the conventional cell.", "The remaining notes are on the crystal's structure and ground state.", "A partly filled 5f shell has several states in r²SCAN, and a calculation can end in one that is up to 0.1 eV per atom above the lowest, with another gap and another ranking of the magnetic orders.", "The ground state's moments on uranium are the spins alone, without the orbital moments that spin–orbit coupling brings. The real moments on uranium, and their order, may be quite different, or they may vanish.", "r²SCAN puts the filled 5f levels of uranium too high and the empty ones too low, so the real gap may be much wider than r²SCAN's.", "r²SCAN can choose the wrong magnetic order, or give one to a crystal that really has none."], "caution": "The crystal's structure or ground state is in some doubt; see the notes after the results.", "structure": {"cell": {"a": 6.849, "b": 11.861, "c": 7.284, "beta": 108.26}, "sites": [["Na", "2a", 0, 0, 0], ["Na", "4g", 0, 0.3341, 0], ["Mn", "4h", 0, 0.1668, 0.5], ["U", "2d", 0, 0.5, 0.5], ["Se", "4i", 0.2369, 0, 0.7213], ["Se", "8j", 0.2423, 0.3315, 0.7222]], "relaxed_in": "r²SCAN", "starting_structure": "a calculated one from the Alexandria database"}, "values": {"band_gap_eV": 1.23, "gap_type": "indirect", "valence_top_at": "near k = (0.35, 1, −0.36)", "conduction_bottom_at": "zone-boundary point k = (0, 0, 0.5)", "least_direct_gap_eV": 1.41, "least_direct_gap_at": "near k = (0.25, 0, 0.37)", "band_gap_with_spin_orbit_eV": null}, "ground_state": {"method": "r²SCAN", "program": "dft", "energy_above_hull_meV_per_atom": 0, "band_gap_eV": 0.48, "band_gap_with_spin_orbit_eV": 0.47, "magnetic_order": "ferromagnetic", "kind_of_order_is_decided_in_this_method": false}, "notes_on_the_results": {"notes": ["Both edges belong to the majority spin.", "HSE06 with spin–orbit coupling isn't set up here for magnets. The change that the coupling makes in r²SCAN would leave a gap of 1.23 eV, but what it does to this partly filled shell there needn't hold in HSE06.", "The remaining notes are on the crystal's structure and ground state.", "The magnetic order is undecided, since the lowest states are too close to rank with confidence.", "The gap depends on the order: in r²SCAN and on the same k-points, another state, with opposed spins and no net moment, has a gap that is 0.18 eV wider."]}, "run_times": {"this_property": ["HSE06 single point with band energies, 2 runs (12 atoms, 3×3×3 k-mesh, bands at 11 k-points, spin-polarised): 5.8 to 7.8 min each on 16 vCPUs (Intel Xeon).", "PBEsol+U single point, 3 runs (12 atoms, 12 k-points, spin-polarised): 5 to 71 s each on 4 vCPUs (AMD EPYC), summing to 96 s.", "PBEsol+U search for the lowest filling of the orbitals (12 atoms, 12 k-points, spin-polarised, light settings): 70 s on 4 vCPUs (AMD EPYC).", "Together these used 3.8 vCPU-hours."]}}